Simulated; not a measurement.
{"material": "amorphous Al₉₄Hf₆ oxide", "family": "amorphous high-κ oxides", "design": {"base": "Al", "second": "Hf", "second_percent": 6, "third": null, "third_percent": 0, "fourth": null, "fourth_percent": 0, "nitrogen": 0}, "nominal_atomic_percent": {"Al": 37.15, "Hf": 2.37, "O": 60.47}, "method": "One cell of this glass, which learned potentials quenched from the melt and DFT then relaxed. One cell's values scatter about the glass's. Springs kept the hot anions from pairing. So fast a quench leaves more disorder than a real glass has, and the composition may really crystallise or unmix. VASP then calculated the cells in r²SCAN+rVV10 at one k-point, without spin. A cell counts as relaxed if no force is over 0.15 eV/Å. A learned potential proposes how the ions follow a strain or a field, and directions in which it slides are pinned. That can leave one cell's modulus a fifth too high. The moduli are Voigt's averages, an upper bound. Neighbours are counted within 1.32 times the cation's usual distance to its three nearest anions, and their means are over the cations. The mean bond length averages each kind of bond's median. The formation energy is from the elements' crystals and molecules, whose runs had their own cutoff and k-meshes, with no correction. The electrons' responses are plain r²SCAN's. The spectrum is of independent electrons on a finer mesh, with the empty bands raised by HSE06's shift. Tauc's line is fitted where α is 30,000 to 200,000 per cm, and no gap is given where it ends well below the cells' lowest transitions. The index is at 633 nm, from ε∞ in a finite field, with that spectrum's dispersion.", "check_against_measurements": {"summary": "Against measurements on dense films and bulk glasses of oxides and oxynitrides, this method's mean error, and its root-mean-square error in a change, were: density 1% low and 5% (45 cases); Young's modulus 18% low and 21% (29 cases); index 1% high and 3% (34 cases); dielectric constant κ 3% low and 37% (76 cases); Tauc gap 13% low and 23% (31 cases, and 1 with no value). Over amorphous materials of all sorts, they were 1% high and 2% for 50 bond lengths, and 1% high and 13% for 53 coordination numbers. No formation energy or thermal conductivity was compared.", "properties": {"density": {"bar": "met", "least_change_taken_as_resolved": "12%"}, "Young's modulus": {"bar": "missed, with an error in a change of 21% (23% among films), against a bar of 11% and 64% for predicting no change", "least_change_taken_as_resolved": "26%"}, "refractive index": {"bar": "missed, with an error in a change of 4.1% among films, against a bar of 3.5% and 19% for predicting no change", "least_change_taken_as_resolved": "7%"}, "dielectric constant κ": {"bar": "missed, with an error in a change of 37% (45% among films), against a bar of 15% and 90% for predicting no change", "least_change_taken_as_resolved": "57%"}, "Tauc gap": {"bar": "missed, with an error in a change of 23%, against a bar of 9% and 39% for predicting no change", "least_change_taken_as_resolved": "26%"}, "mean bond length": {"bar": "missed, with an error in a change of 2.7% among films, against a bar of 2% and 22% for predicting no change", "least_change_taken_as_resolved": "4%"}, "mean coordination number": {"bar": "missed, with an error in a change of 13% (15% among films), against a bar of 10% and 69% for predicting no change", "least_change_taken_as_resolved": "17%"}}}, "atoms_in_the_cell": {"Al": 36, "Hf": 3, "O": 60}, "density_g_per_cm3": 3.803, "youngs_modulus_gpa": 168.6, "mean_coordination": 4.744, "mean_bond_length_angstrom": 1.85, "formation_energy_ev_per_atom": -3.254, "bulk_modulus_gpa": 122.36, "shear_modulus_gpa": 66.36, "failures": [], "structure_from_the_learned_potential": {"cubic_cell_side_angstrom": 10.257, "positions_angstrom": {"Al": [[9.526, 2.423, 2.132], [1.347, 2.92, 4.816], [0.95, 6.819, 9.074], [8.673, 7.539, 0.814], [3.161, 8.09, 10.244], [5.231, 5.638, 0.66], [0.587, 4.254, 7.585], [7.693, 9.577, 8.642], [9.043, 4.68, 9.942], [4.519, 3.725, 5.559], [3.469, 8.221, 5.911], [4.266, 3.03, 8.821], [7.545, 3.08, 4.813], [5.748, 0.917, 8.827], [3.062, 0.13, 8.284], [2.434, 5.682, 1.928], [9.566, 1.112, 6.626], [0.437, 0.054, 4.277], [2.494, 4.688, 9.718], [8.665, 5.46, 5.876], [0.017, 6.991, 3.471], [8.423, 6.613, 8.247], [0.869, 2.234, 9.242], [9.233, 10.181, 1.414], [1.909, 2.572, 1.808], [3.447, 0.82, 5.311], [6.536, 7.541, 5.441], [6.613, 0.291, 5.728], [6.147, 8.202, 0.334], [2.018, 5.774, 5.166], [2.417, 8.871, 3.177], [4.58, 6.424, 3.825], [6.807, 3.832, 7.86], [6.665, 9.51, 2.891], [0.342, 9.423, 8.934], [0.218, 7.974, 6.237]], "Hf": [[4.334, 0.292, 1.286], [7.578, 5.141, 2.633], [6.772, 2.369, 1.149]], "O": [[1.532, 6.025, 3.408], [2.489, 3.043, 8.958], [0.055, 2.482, 7.587], [9.843, 0.681, 2.859], [5.881, 3.566, 4.537], [7.633, 7.918, 9.274], [3.073, 9.799, 6.607], [4.145, 5.974, 2.178], [7.965, 1.446, 5.68], [5.064, 3.799, 7.297], [3.71, 5.275, 4.946], [4.74, 7.234, 10.084], [9.583, 6.399, 9.906], [10.028, 7.873, 7.951], [6.53, 9.976, 9.958], [0.681, 8.596, 3.395], [1.437, 0.567, 8.793], [0.255, 3.972, 9.421], [7.59, 5.051, 8.939], [9.604, 5.478, 7.382], [7.647, 6.826, 6.593], [2.312, 4.139, 1.188], [10.053, 9.605, 5.812], [5.407, 8.791, 1.9], [4.269, 1.407, 7.964], [4.936, 1.872, 0.095], [6.531, 10.142, 7.452], [1.91, 7.327, 6.046], [0.65, 1.951, 0.767], [6.918, 6.628, 1.053], [6.091, 4.254, 1.506], [2.282, 0.049, 4.194], [1.878, 8.348, 9.005], [3.076, 2.574, 5.288], [7.762, 3.951, 6.425], [1.812, 5.508, 8.254], [8.563, 4.692, 4.302], [9.185, 0.104, 8.2], [8.73, 4.003, 1.232], [5.109, 0.695, 5.05], [6.974, 9.123, 4.635], [6.777, 2.431, 8.943], [8.486, 1.4, 0.842], [8.021, 8.963, 1.879], [5.019, 7.622, 6.233], [0.386, 1.581, 5.254], [9.14, 6.555, 2.27], [6.081, 0.878, 2.326], [4.316, 4.621, 9.742], [9.777, 6.802, 5.124], [3.573, 7.91, 4.104], [7.899, 2.732, 3.03], [3.166, 1.5, 2.196], [2.107, 6.481, 0.359], [3.943, 9.7, 9.645], [6.334, 6.49, 3.979], [0.827, 3.063, 3.129], [2.828, 8.971, 1.518], [9.873, 9.0, 0.268], [1.153, 4.382, 5.799]]}}, "structure_relaxed_by_dft": {"cubic_cell_side_angstrom": 10.251, "positions_angstrom": {"Al": [[9.519, 2.423, 2.134], [1.347, 2.919, 4.818], [0.951, 6.819, 9.069], [8.67, 7.531, 0.813], [3.164, 8.096, 10.234], [5.227, 5.631, 0.655], [0.592, 4.25, 7.584], [7.686, 9.576, 8.648], [9.043, 4.672, 9.935], [4.515, 3.734, 5.549], [3.469, 8.21, 5.912], [4.264, 3.032, 8.807], [7.539, 3.08, 4.808], [5.727, 0.907, 8.819], [3.058, 0.129, 8.265], [2.432, 5.68, 1.928], [9.555, 1.115, 6.626], [0.432, 0.056, 4.28], [2.479, 4.68, 9.711], [8.669, 5.45, 5.876], [0.012, 6.977, 3.467], [8.421, 6.613, 8.248], [0.867, 2.232, 9.24], [9.236, 10.168, 1.416], [1.914, 2.569, 1.816], [3.446, 0.823, 5.293], [6.538, 7.537, 5.443], [6.611, 0.288, 5.725], [6.145, 8.196, 0.348], [2.008, 5.771, 5.169], [2.41, 8.868, 3.171], [4.573, 6.421, 3.819], [6.805, 3.833, 7.858], [6.662, 9.504, 2.893], [0.345, 9.421, 8.924], [0.217, 7.963, 6.236]], "Hf": [[4.339, 0.301, 1.287], [7.563, 5.135, 2.635], [6.775, 2.363, 1.127]], "O": [[1.532, 6.016, 3.409], [2.484, 3.04, 8.941], [0.035, 2.485, 7.597], [9.823, 0.68, 2.868], [5.878, 3.582, 4.525], [7.637, 7.917, 9.289], [3.07, 9.796, 6.589], [4.145, 5.959, 2.175], [7.957, 1.447, 5.675], [5.065, 3.798, 7.288], [3.703, 5.278, 4.947], [4.735, 7.235, 10.082], [9.579, 6.392, 9.9], [10.021, 7.867, 7.951], [6.513, 9.972, 9.955], [0.674, 8.586, 3.389], [1.434, 0.571, 8.773], [0.275, 3.977, 9.429], [7.584, 5.05, 8.941], [9.598, 5.473, 7.388], [7.654, 6.826, 6.592], [2.3, 4.138, 1.189], [10.044, 9.592, 5.81], [5.398, 8.782, 1.911], [4.26, 1.409, 7.948], [4.925, 1.877, 0.081], [6.53, 10.136, 7.45], [1.908, 7.324, 6.048], [0.664, 1.938, 0.77], [6.908, 6.616, 1.056], [6.091, 4.247, 1.493], [2.273, 0.053, 4.183], [1.885, 8.349, 8.994], [3.077, 2.577, 5.286], [7.756, 3.949, 6.422], [1.814, 5.509, 8.248], [8.56, 4.683, 4.299], [9.177, 0.1, 8.191], [8.734, 3.995, 1.231], [5.109, 0.679, 5.032], [6.982, 9.114, 4.636], [6.772, 2.424, 8.933], [8.494, 1.392, 0.836], [8.01, 8.953, 1.865], [5.022, 7.616, 6.236], [0.391, 1.58, 5.264], [9.125, 6.547, 2.269], [6.092, 0.871, 2.31], [4.303, 4.618, 9.735], [9.782, 6.783, 5.123], [3.566, 7.906, 4.101], [7.889, 2.733, 3.023], [3.197, 1.528, 2.213], [2.103, 6.487, 0.363], [3.946, 9.707, 9.634], [6.329, 6.491, 3.978], [0.821, 3.06, 3.13], [2.826, 8.981, 1.512], [9.878, 8.991, 0.268], [1.143, 4.378, 5.8]]}}, "run_times": ["melt and quench on the learned potential PET-MAD-S 1.6 (with VASP's single points, to correct its pressure), 6 runs (99 to 101 atoms): 2,658 to 8,806 s each on 4 vCPUs (AMD EPYC, Intel Xeon).", "r²SCAN+rVV10 relaxation in VASP, 6 runs (99 to 101 atoms): 248 to 369 s each on 16 vCPUs (AMD EPYC, Intel Xeon).", "r²SCAN response to a field in VASP, 4 runs (99 to 101 atoms): 515 to 837 s each on 16 vCPUs (AMD EPYC, Intel Xeon).", "r²SCAN+rVV10 force constants in VASP, 4 runs (99 to 101 atoms): 408 to 792 s each on 16 vCPUs (AMD EPYC).", "r²SCAN+rVV10 elastic constants in VASP, 6 runs (99 to 101 atoms): 553 to 937 s each on 16 vCPUs (AMD EPYC, Intel Xeon).", "HSE06 levels in VASP, 4 runs (99 to 101 atoms): 108 to 135 s each on 16 vCPUs (AMD EPYC).", "r²SCAN optical spectrum in VASP, 4 runs (99 to 101 atoms): 299 to 476 s each on 16 vCPUs (AMD EPYC, Intel Xeon)."]}